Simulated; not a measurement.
{"formula": "CaCuSi4O10", "space_group": "P4/ncc", "property": "electric field gradients and quadrupole couplings", "method": {"name": "r²SCAN+U (U = 3 eV on Cu)", "program": "dft", "known_error": "In our tests on 74 crystals, none a known magnet or with a U, 83 quadrupole couplings lay typically 10% from the measured ones, but small ones can be far off, and in four salts with nearly degenerate d orbitals Fe's Mössbauer splittings were mostly 1.6 to 3 times too large."}, "notes": ["The gradients are for atoms at rest. Vzz is the tensor's principal value of largest size. A coupling is the size of eQVzz/h, for the isotope's tabulated quadrupole moment Q (Stone, IAEA, INDC(NDS)-0833, 2021). A site's number counts its element's sites in the structure's order.", "The gradients are those of the magnetic state, whose order, uneven filling of the orbitals or slight distortion can give a site a gradient or an asymmetry that the structure's symmetry forbids. Where it makes a site's atoms differ, the largest is given. An NQR line leaves out the hyperfine field of that order, which would split it.", "The remaining notes are on the crystal's structure and ground state.", "In our tests on ten oxides and oxychlorides of divalent Cu, the gap in r²SCAN with a U missed measured ones by 0.4 eV on average, and was from 1.0 too narrow to 0.4 too wide.", "r²SCAN+U can choose the wrong magnetic order, or give one to a crystal that really has none."], "caution": "Some of these results are doubtful; see the notes after them.", "values": {"sites": {"Ca": {"Vzz_1e21_V_per_m2": 0.56, "asymmetry": 0.0, "isotope": "43Ca", "quadrupole_coupling_size_MHz": 0.549, "highest_NQR_line_MHz": 0.118}, "Cu": {"Vzz_1e21_V_per_m2": -8.27, "asymmetry": 0.0, "Vzz_axis": "along c", "isotope": "63Cu", "quadrupole_coupling_size_MHz": 44.0, "highest_NQR_line_MHz": 22.0}, "Si": {"Vzz_1e21_V_per_m2": -3.08, "asymmetry": 0.32}, "O1": {"Vzz_1e21_V_per_m2": 9.72, "asymmetry": 0.1, "isotope": "17O", "quadrupole_coupling_size_MHz": 6.02, "highest_NQR_line_MHz": 1.8}, "O2": {"Vzz_1e21_V_per_m2": 8.69, "asymmetry": 0.35, "isotope": "17O", "quadrupole_coupling_size_MHz": 5.38, "highest_NQR_line_MHz": 1.58}, "O3": {"Vzz_1e21_V_per_m2": 5.77, "asymmetry": 0.86, "isotope": "17O", "quadrupole_coupling_size_MHz": 3.57, "highest_NQR_line_MHz": 0.966}}}, "structure": {"origin_choice": 2, "cell": {"a": 7.312, "c": 15.147}, "sites": [["Ca", "4b", 0.75, 0.25, 0], ["Cu", "4c", 0.25, 0.25, 0.0817], ["Si", "16g", 0.0022, 0.0734, 0.3531], ["O", "8f", 0.5392, 0.4608, 0.25], ["O", "16g", 0.0027, 0.707, 0.6258], ["O", "16g", 0.0063, 0.1485, 0.0816]], "relaxed_in": "r²SCAN+U (U = 3 eV on Cu)", "starting_structure": "a measured one from the Crystallography Open Database"}, "ground_state": {"method": "r²SCAN+U", "program": "dft", "energy_above_hull_meV_per_atom": 7, "magnetic_order": "ferromagnetic", "kind_of_order_is_decided_in_this_method": false}, "notes_on_the_results": {"notes": ["By Löwdin's projections, Cu's d orbitals hold 9.24 electrons, and dxy + dx²−y² − (dxz + dyz)/2 − dz² is −0.66, with z along the axis of Vzz. These counts move charge from anions to cations, so they compare only between sites with like neighbours, and to about 0.03 electron. A positive imbalance makes Vzz more positive, but uneven p orbitals, which aren't counted, often outweigh it.", "Where the asymmetry is near 1, Vzz's sign and axis say little.", "The remaining notes are on the crystal's structure and ground state.", "The magnetic order is undecided, since the lowest states are too close to rank with confidence.", "The electrons with a U may settle in several states, and this is the lowest that a search found in this cell."]}, "run_times": {"this_property": ["r²SCAN+U single point with electric field gradients (64 atoms, 75 k-points, spin-polarised): 84 s on 16 vCPUs (AMD EPYC).", "r²SCAN+U single point (64 atoms, 75 k-points, spin-polarised): 86 s on 16 vCPUs (AMD EPYC).", "Together these used 45 vCPU-minutes."]}}